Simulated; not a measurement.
{"formula": "KCuHgF6", "space_group": "P312", "property": "orbital make-up of the electronic states", "method": {"name": "r²SCAN, with Löwdin's projections of the states", "program": "our DFT code", "known_error": "In our tests on 61 crystals, our DFT code and VASP agreed within 0.05 eV on a centre and 1 point on a share nine times in ten, but another choice of orbitals often changes a share by 10 to 60% of itself, and typically moves a centre by 0.1 eV, or by 0.3 for an early metal's d and 0.7 for a metal's p."}, "notes": ["Our DFT code projects the states on free atoms' orbitals, made orthogonal by Löwdin's method, and our own script averages over energy, so counts and shares are approximate.", "A shell's centre is the mean energy of the middle 80% of its filled states, over all its element's atoms, and its marks are the means around their 10% and 90% points. Its count includes its share of the bonds, so a formally empty shell has one too.", "What a shell has below the lowest energy that is counted, as in the 2s bands of N, O and F, is left out, so its count can be short.", "Energies are from the valence-band top, and states are counted down to −12 eV, or −17 for K 3p and Hg 5d. A shell may have gaps between its marks, so its centre is a mean and needn't be a level. Weight in a distant band can pull a mark far out, and the centre too.", "The shares of the highest filled and the lowest empty state are means over any states that are degenerate with them. Those within 0.3 eV can differ, since a flatter band nearby can outweigh that state.", "The rest of the states lies in shells that aren't named, such as most elements' outer s, or in no orbital, as between the atoms. Most metals' empty p shells aren't projected on, so their neighbours' counts and shares take in part of that weight.", "These states are calculated without spin–orbit coupling, which would split Hg 5d.", "The remaining notes are on the crystal's structure and ground state.", "r²SCAN can choose the wrong magnetic order, or give one to a crystal that really has none."], "caution": "The crystal's structure or ground state is in some doubt; see the notes after the results.", "values": {"filled_shells": {"K 3p": {"electrons_per_atom": 6.0, "centre_eV": -9.79, "lower_mark_eV": -9.8, "upper_mark_eV": -9.8}, "Cu 3d": {"electrons_per_atom": 8.7, "centre_eV": -3.33, "lower_mark_eV": -5.5, "upper_mark_eV": -0.9}, "Hg 5d": {"electrons_per_atom": 9.9, "centre_eV": -3.55, "lower_mark_eV": -4.8, "upper_mark_eV": -0.7}, "F 2p": {"electrons_per_atom": 5.7, "centre_eV": -2.18, "lower_mark_eV": -4.5, "upper_mark_eV": -0.6}}, "shares_within_0.3_eV_of_the_valence_band_top_percent": {"F 2p": 68, "Hg 5d": 25, "Cu 3d": 6, "the rest": 1}, "shares_within_0.3_eV_of_the_conduction_band_bottom_percent": {"Cu 3d": 57, "F 2p": 40, "Hg 5d": 1, "the rest": 3}, "shares_of_the_highest_filled_state_percent": {"F 2p": 67, "Hg 5d": 21, "Cu 3d": 11, "the rest": 1}, "shares_of_the_lowest_empty_state_percent": {"Cu 3d": 58, "F 2p": 38, "the rest": 4}, "other_spins_edge_below_the_valence_band_top_eV": 0.07, "other_spins_edge_above_the_conduction_band_bottom_eV": 1.97, "top_and_bottom_have_opposite_spins": true}, "structure": {"cell": {"a": 5.67, "c": 5.396}, "sites": [["K", "1a", 0, 0, 0], ["Cu", "1d", "1/3", "2/3", 0.5], ["Hg", "1f", "2/3", "1/3", 0.5], ["F", "6l", 0.053, 0.3963, 0.3012]], "relaxed_in": "r²SCAN", "starting_structure": "a calculated one from the Alexandria database"}, "ground_state": {"method": "r²SCAN", "program": "our DFT code", "energy_above_hull_meV_per_atom": 21, "magnetic_order": "ferromagnetic", "kind_of_order_is_decided_in_this_method": false}, "notes_on_the_results": {"notes": ["The highest energy at which K 3p holds most of the states is −9.71 eV, and the next band begins 4.00 eV above that.", "The remaining notes are on the crystal's structure and ground state.", "The magnetic order is undecided, since the lowest states are too close to rank with confidence.", "The gap depends on the order: in r²SCAN and on the same k-points, another state, with opposed spins and no net moment, has a gap that is 0.09 eV wider.", "Without a U, the gap in r²SCAN of a compound with moments on an open d shell can be several times too narrow."]}, "run_times": {"this_property": ["Our DFT code, r²SCAN single point with density of states (9 atoms, 5×5×5 k-mesh, 11×11×11 k-mesh for the density of states, spin-polarised): 37 s on 16 vCPUs (Intel Xeon)."]}}